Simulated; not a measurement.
{"fragment": "SiClF2", "formula": "SiClF2", "face": "TaSi₂(10-12)", "about": "Part of a network of reactions for the thermal atomic layer deposition of TaSi2 on itself. The slab was cut from the crystal at rev-vdW-DF2's lattice (a = 4.800, c = 6.586 Å), and is 7.6 Å thick, with its lowest 52% of atoms held and Si outermost. In rev-vdW-DF2 it had the lowest surface energy of 24 endings of 6 low-index faces that aren't polar, each in its smallest cell, at chemical potentials midway between those of the film's equilibria with its two neighbouring solids. In rev-vdW-DF2's tests of this slab with Cl, CO and an adatom, a finer k-mesh than the energies' moved an energy of adsorption by up to 0.009 eV (0.6%), a wider cell (where the site was the same) by 0.01 eV (0.7%), and more held layers by 0.06 eV (3.8%), where the percentages are of those energies' mean size.", "method": "Plane-wave PAW DFT. rev-vdW-DF2 made the structures and vibrations, from starts that learned potentials proposed, and r²SCAN+rVV10, optB88-vdW and RPBE are single points on those structures. optB88-vdW is close kin to rev-vdW-DF2, so their agreement shows little, and RPBE has no dispersion, so it binds large fragments too weakly. A star marks what is adsorbed. Each fragment is alone in its cell on a clean face, where a film that grows is crowded and rough. Energies are electronic, with no zero-point energy unless they say so. The slab is Ta27Si60, with its lowest 45 atoms held, in a cell of 1.53 nm² by 22.5 Å, with a dipole correction. Its k-mesh is 2×2 shifted for structures and 3×3 shifted for energies, which are extrapolated from a Gaussian smearing of 0.2 eV. Each energy had a search for lower electronic states. rev-vdW-DF2's also tested for a magnet, and the other methods have spin only where it found one. Free molecules and solids were relaxed in rev-vdW-DF2 too, in cells and meshes of their own, and each method has one cutoff for them and the slab. Atoms count as bonded within 1.22 times the sum of their covalent radii plus 0.1 Å, and hollows of different stacking aren't told apart. Wavenumbers are with the slab held still, so by the reduced mass the stretch of a bond to one of its atoms is too low, by up to about half where that atom is much the lighter.", "search": "The learned potential PET-MAD relaxed 112 starts, which were made by docking it at random sites. It then tried 64 changes to the lowest. Another learned potential relaxed 144 more starts. DFT relaxed 5 of the proposed structures.", "known_errors": ["Against 9 binding energies of H, O and small molecules on Ru, Rh and Ir, derived from measurements, the mean absolute error was 0.33 eV (29% of the mean size) in rev-vdW-DF2, 0.49 (43%) in r²SCAN+rVV10, 0.33 (29%) in optB88-vdW and 0.29 (25%) in RPBE. In rev-vdW-DF2, all of them were too strong. RPBE's error is mostly that of NH₃ and two alkanes, which it binds too weakly or not at all. In rev-vdW-DF2, 7 differences between them of over 0.2 eV (0.61 on average) were 25% off, and 100% had the right sign. So rev-vdW-DF2 missed our pass mark (0.2 eV and 25%, with differences under 50% off and 85% right in sign). Trends between faces are barely tested. No measured case had a halogen, a precursor or a large ligand, or was on Mo or a compound.", "A random 75 early fragments were searched again, about three times as hard and from another seed. In rev-vdW-DF2 that found a state over 0.1 eV lower (3% of a mean formation energy) in 6 of them, by at most 0.8 eV. The larger ones among them had had about 50 to 65 starts on PET-MAD, where later ones have 112."], "first_starts_that_became_something_else_on_PET-MAD": {"SiF2* + Cl*": 10, "SiClF* + F*": 2}, "formation_energy_eV": {"reaction": "2 HF(g) + SiH4(g) + HCl(g) → SiClF2* + 3.5 H2(g)", "rev-vdW-DF2": -4.05, "r²SCAN+rVV10": -4.26, "optB88-vdW": -4.19, "RPBE": -3.11, "range": "1.15 eV, 29% of their mean size (0.21 eV without RPBE)", "signs": "agree"}, "in_rev-vdW-DF2": {"bonded": "Si to 1 Ta", "bonds_to_the_slab_Å": {"Si2–Ta(s)": [2.63]}, "own_bonds_Å": {"F1–Si2": 1.62, "Si2–F3": 1.62, "Si2–Cl4": 2.11}, "bader_charge_e": -0.43, "bader_charges_e": {"F1": -0.86, "Si2": 2.04, "F3": -0.86, "Cl4": -0.75}, "work_function_eV": {"clean": 4.94, "with_it": 5.52}, "d_band_centre_of_the_bonded_atoms_when_clean_eV": 0.62, "largest_move_of_a_slab_atom_Å": 0.08, "wavenumbers_cm-1": "22 37 40 110 150 155 219 264 358 467 781 831", "poses_and_their_eV_above_it_on_the_structures_mesh": [["Si to 1 Ta", 0.0], ["Si to 1 Ta; Cl to 1 Ta", 0.0], ["Si to 1 Ta", 0.02], ["Si to 1 Ta; Cl to 1 Si", 0.11], ["Si to 1 Si and 1 Ta; Cl to 1 Ta", 0.12]], "structure_Å": "F1 0.00 0.00 2.57; Si2 1.13 -0.92 1.88; F3 2.49 -0.45 2.62; Cl4 0.80 -2.82 2.72; Ta(s) 1.24 -0.81 -0.75"}, "run_times": ["a search for a fragment's poses with the learned potential PET-MAD (91 atoms): 725 s on 16 vCPUs (AMD EPYC).", "relaxations with a learned potential, and not DFT (91 atoms): 13 s on one shared H100.", "rev-vdW-DF2 relaxation of a slab, 6 runs (87 to 91 atoms): 36 to 200 s each on 16 vCPUs (AMD EPYC).", "rev-vdW-DF2 single point on a slab, with a search for lower electronic states, 4 runs (87 to 91 atoms): 24 to 510 s each on 16 vCPUs (AMD EPYC).", "r²SCAN+rVV10 single point on a slab, with a search for lower electronic states, 2 runs (87 to 91 atoms): 109 to 287 s each on 16 vCPUs (AMD EPYC).", "optB88-vdW single point on a slab, with a search for lower electronic states, 2 runs (87 to 91 atoms): 45 to 82 s each on 16 vCPUs (AMD EPYC).", "RPBE single point on a slab, with a search for lower electronic states, 2 runs (87 to 91 atoms): 39 to 64 s each on 16 vCPUs (AMD EPYC).", "rev-vdW-DF2 force constants of an adsorbate by finite differences in the DFT code (91 atoms): 519 s on 16 vCPUs (AMD EPYC)."]}